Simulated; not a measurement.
{"material": "amorphous Ge₄₁S₂₂Te₁₉Se₁₈", "family": "selector and phase-change alloys", "design": {"base": "Ge", "second": "Te", "second_percent": 19, "third": "S", "third_percent": 22, "fourth": "Se", "fourth_percent": 18}, "nominal_atomic_percent": {"Ge": 41.0, "S": 22.0, "Se": 18.0, "Te": 19.0}, "method": "One cell of this glass, which learned potentials quenched from the melt and DFT then relaxed. One cell's values scatter about the glass's. The melts were cooled under a load, which was chosen to bring six trial glasses near their measured densities. So fast a quench leaves more disorder than a real glass has, and the composition may really crystallise or unmix. VASP then calculated the cells in r²SCAN+rVV10 at one k-point, without spin. A cell counts as relaxed if no force is over 0.15 eV/Å. A learned potential proposes how the ions follow a strain or a field, and directions in which it slides are pinned. That can leave one cell's modulus a fifth too high. The moduli are Voigt's averages, an upper bound. Neighbours are counted within 0.4 Å of the sum of their covalent radii but not across four-membered rings, and their means are over the atoms. The mean bond length averages each kind of bond's median. The formation energy is from the elements' crystals and molecules, whose runs had their own cutoff and k-meshes, with no correction. The electrons' responses are plain r²SCAN's. The spectrum is of independent electrons on a finer mesh, with the empty bands raised by HSE06's shift. Tauc's line is fitted where α is 100,000 to 400,000 per cm. The index is at 1550 nm, from that spectrum alone. The index leaves out the defects' absorption, below the Tauc gap or under 0.25 eV in r²SCAN. A nearly gapless cell's index can be a fifth from the others'.", "check_against_measurements": {"summary": "Against measurements on chalcogenide films and glasses, this method's mean error, and its root-mean-square error in a change, were: density 3% low and 4% (32 cases, and 1 with no value); Young's modulus 14% low and 20% (32 cases); index 7% high and 11% (18 cases); dielectric constant κ 4% high and 24% (8 cases, and 2 with no value); Tauc gap 22% low and 29% (27 cases). Over amorphous materials of all sorts, they were 1% high and 2% for 50 bond lengths, and 1% high and 13% for 53 coordination numbers. Between like materials the Tauc gap did no better than predicting no change. There were too few cases to judge dielectric constant κ. No formation energy or thermal conductivity was compared.", "properties": {"density": {"bar": "met", "least_change_taken_as_resolved": "10%"}, "Young's modulus": {"bar": "missed, with an error in a change of 20%, against a bar of 13% and 44% for predicting no change", "least_change_taken_as_resolved": "22%"}, "refractive index": {"bar": "missed, with an error in a change of 11%, against a bar of 3.5% and 22% for predicting no change", "least_change_taken_as_resolved": "13%"}, "mean bond length": {"bar": "missed, with an error in a change of 2.7% among films, against a bar of 2% and 22% for predicting no change", "least_change_taken_as_resolved": "4%"}, "mean coordination number": {"bar": "missed, with an error in a change of 13% (15% among films), against a bar of 10% and 69% for predicting no change", "least_change_taken_as_resolved": "17%"}}, "failed": {"Tauc gap, between like materials": "an error in a change of 29%, against a bar of 9% and 24% for predicting no change"}}, "atoms_in_the_cell": {"Ge": 41, "S": 22, "Se": 18, "Te": 19}, "density_g_per_cm3": 4.396, "youngs_modulus_gpa": 20.195, "mean_coordination": 2.76, "mean_bond_length_angstrom": 2.443, "formation_energy_ev_per_atom": -0.129, "static_dielectric_constant": 14.698, "refractive_index": 3.142, "tauc_gap_ev": 0.739, "bulk_modulus_gpa": 16.204, "shear_modulus_gpa": 7.814, "electronic_dielectric_constant": 8.891, "hse06_gap_between_levels_at_gamma_ev": 1.115, "failures": [], "structure_from_the_learned_potential": {"cubic_cell_side_angstrom": 14.109, "positions_angstrom": {"Ge": [[0.009, 8.841, 8.947], [11.657, 5.823, 2.008], [8.259, 9.934, 13.62], [5.594, 11.955, 3.177], [1.436, 6.194, 1.497], [4.004, 5.722, 5.771], [4.51, 8.414, 5.011], [5.126, 6.054, 2.196], [1.693, 8.504, 2.487], [0.559, 2.095, 9.911], [7.47, 8.317, 7.089], [5.802, 0.917, 1.165], [3.651, 2.451, 8.193], [12.797, 1.956, 4.146], [6.481, 7.234, 10.289], [1.768, 12.356, 11.912], [9.85, 5.895, 12.925], [12.022, 7.803, 0.597], [9.625, 11.752, 0.632], [0.214, 11.922, 10.002], [3.22, 0.661, 3.522], [6.632, 2.697, 9.973], [4.833, 10.264, 11.954], [11.755, 11.019, 3.844], [7.462, 3.681, 13.266], [13.805, 13.516, 5.479], [9.94, 3.968, 4.529], [7.194, 13.403, 11.849], [10.763, 9.071, 7.298], [7.821, 10.577, 9.615], [12.856, 3.84, 13.227], [8.28, 10.164, 3.905], [5.736, 0.453, 6.622], [12.485, 10.058, 1.554], [2.142, 0.972, 13.152], [9.438, 2.822, 11.942], [1.66, 5.325, 8.543], [2.407, 11.363, 4.646], [11.291, 0.466, 7.617], [13.827, 4.617, 2.314], [8.202, 3.107, 6.827]], "S": [[3.378, 5.298, 3.575], [7.658, 5.924, 13.151], [5.17, 8.104, 12.015], [7.998, 0.903, 6.752], [10.628, 7.936, 12.925], [13.665, 0.059, 3.321], [13.194, 1.418, 6.386], [8.333, 8.608, 10.437], [9.34, 7.181, 7.392], [10.524, 6.01, 3.894], [1.914, 1.086, 8.462], [5.609, 8.045, 8.244], [10.681, 4.496, 0.445], [5.666, 0.299, 3.529], [3.458, 4.275, 9.415], [13.836, 2.855, 0.993], [14.011, 3.791, 4.374], [0.6, 13.487, 13.499], [5.262, 1.113, 9.105], [1.758, 5.551, 6.353], [1.84, 13.139, 5.93], [1.285, 2.725, 11.961]], "Se": [[3.596, 13.86, 11.735], [12.914, 7.619, 7.352], [10.629, 2.087, 3.254], [7.587, 3.982, 4.705], [2.501, 10.17, 12.424], [10.537, 9.085, 4.683], [1.285, 10.774, 8.219], [9.785, 12.29, 2.989], [8.016, 10.672, 7.214], [8.657, 1.488, 10.17], [10.537, 3.645, 6.802], [0.686, 10.067, 0.987], [11.879, 11.614, 13.945], [13.737, 4.09, 9.072], [10.463, 4.732, 10.967], [5.535, 3.061, 12.041], [6.904, 7.83, 4.846], [4.462, 2.58, 6.005]], "Te": [[4.312, 8.829, 2.323], [3.286, 2.135, 1.094], [0.879, 9.259, 4.899], [8.725, 0.124, 0.029], [4.747, 11.072, 5.759], [12.864, 0.124, 9.963], [6.1, 11.61, 13.845], [1.908, 7.409, 10.005], [11.121, 1.202, 13.034], [9.393, 12.137, 10.887], [7.068, 3.254, 1.648], [12.011, 12.098, 6.649], [3.482, 5.8, 0.033], [6.978, 4.693, 8.453], [2.966, 12.329, 2.272], [5.376, 11.492, 9.754], [13.998, 6.611, 13.435], [12.677, 10.063, 10.751], [8.255, 8.564, 1.778]]}}, "structure_relaxed_by_dft": {"cubic_cell_side_angstrom": 14.168, "positions_angstrom": {"Ge": [[14.144, 8.857, 9.066], [11.697, 5.83, 2.002], [8.331, 9.934, 13.676], [5.548, 11.991, 3.1], [1.388, 6.217, 1.478], [4.007, 5.729, 5.791], [4.511, 8.481, 5.09], [5.118, 6.047, 2.215], [1.694, 8.513, 2.458], [0.65, 2.131, 9.998], [7.517, 8.373, 7.021], [5.84, 0.889, 1.182], [3.692, 2.54, 8.196], [12.762, 2.012, 4.194], [6.521, 7.269, 10.237], [1.844, 12.369, 11.952], [9.901, 5.872, 12.946], [12.041, 7.817, 0.59], [9.708, 11.727, 0.64], [0.226, 11.98, 10.109], [3.289, 0.679, 3.553], [6.607, 2.718, 10.073], [4.912, 10.282, 11.968], [12.026, 11.101, 3.858], [7.496, 3.65, 13.33], [13.672, 13.599, 5.524], [9.892, 4.024, 4.572], [7.285, 13.441, 11.878], [10.827, 9.058, 7.449], [7.877, 10.615, 9.606], [12.863, 3.801, 13.294], [8.558, 10.232, 3.956], [5.706, 0.505, 6.555], [12.558, 10.069, 1.561], [2.252, 0.949, 13.176], [9.453, 2.767, 11.971], [1.66, 5.372, 8.591], [2.341, 11.445, 4.688], [11.314, 0.758, 7.73], [13.864, 4.637, 2.315], [8.139, 3.069, 6.933]], "S": [[3.367, 5.305, 3.582], [7.702, 5.9, 13.192], [5.209, 8.09, 11.984], [7.978, 0.842, 6.666], [10.692, 7.918, 12.927], [13.581, 0.087, 3.363], [13.237, 1.516, 6.429], [8.381, 8.621, 10.431], [9.359, 7.189, 7.322], [10.486, 6.045, 3.853], [1.929, 1.191, 8.429], [5.661, 8.066, 8.195], [10.73, 4.49, 0.416], [5.709, 0.275, 3.536], [3.507, 4.362, 9.426], [13.86, 2.86, 1.005], [14.043, 3.81, 4.381], [0.692, 13.538, 13.528], [5.272, 1.17, 9.093], [1.744, 5.511, 6.394], [1.658, 13.181, 5.976], [1.427, 2.739, 12.032]], "Se": [[3.677, 13.867, 11.74], [12.905, 7.562, 7.557], [10.597, 2.143, 3.29], [7.548, 4.091, 4.846], [2.575, 10.171, 12.426], [10.797, 9.166, 4.788], [1.121, 10.836, 8.235], [9.934, 12.308, 2.985], [8.096, 10.745, 7.214], [8.571, 1.385, 10.249], [10.516, 3.616, 6.834], [0.716, 10.056, 0.94], [11.976, 11.679, 14.037], [13.821, 4.144, 9.24], [10.505, 4.678, 10.994], [5.515, 3.027, 12.154], [6.896, 7.919, 4.794], [4.541, 2.752, 6.017]], "Te": [[4.314, 8.852, 2.353], [3.316, 2.133, 1.108], [0.881, 9.259, 4.879], [8.745, 0.049, 0.006], [4.746, 11.211, 5.76], [13.006, 0.182, 10.045], [6.108, 11.573, 13.96], [1.987, 7.491, 10.006], [11.124, 1.146, 13.106], [9.475, 12.177, 10.872], [7.119, 3.238, 1.667], [11.665, 12.43, 6.604], [3.454, 5.782, 0.062], [7.154, 4.785, 8.715], [2.893, 12.394, 2.292], [5.392, 11.449, 9.717], [14.009, 6.54, 13.442], [12.797, 10.1, 10.94], [8.614, 8.619, 1.794]]}}, "run_times": ["melt and quench on a learned NEP in LAMMPS, and an anneal on PET-MAD-S 1.6, 6 runs (100 atoms): 978 to 1,105 s each on 4 vCPUs (AMD EPYC).", "r²SCAN+rVV10 relaxation in VASP, 6 runs (100 atoms): 459 to 1,159 s each on 16 vCPUs (AMD EPYC).", "r²SCAN response to a field in VASP, 4 runs (100 atoms): 1,639 to 3,666 s each on 16 vCPUs (AMD EPYC, Intel Xeon).", "r²SCAN+rVV10 force constants in VASP, 4 runs (100 atoms): 512 to 588 s each on 16 vCPUs (Intel Xeon).", "r²SCAN+rVV10 elastic constants in VASP, 6 runs (100 atoms): 973 to 1,405 s each on 16 vCPUs (AMD EPYC).", "HSE06 levels in VASP, 4 runs (100 atoms): 143 to 202 s each on 16 vCPUs (AMD EPYC, Intel Xeon).", "r²SCAN optical spectrum in VASP, 4 runs (100 atoms): 581 to 1,052 s each on 16 vCPUs (AMD EPYC)."]}